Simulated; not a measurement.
{"formula": "Ni2AuSn4", "space_group": "R-3m", "property": "Raman spectrum", "method": {"name": "harmonic modes at Γ, from force constants by perturbation theory in r²SCAN", "program": "The DFT code, with our own scripts for the modes and their symmetries", "known_error": "In our tests on 8 metals, half of 23 measured Raman lines were met within 2.1%, but three were 13 to 15% off."}, "notes": ["The lines' areas aren't calculated.", "The k-points can move a metal's low modes far: in our tests a denser mesh raised one by half in one metal, and made a large imaginary one real in another.", "The values leave out spin–orbit coupling."], "caution": "Some of these results are doubtful; see the notes after them.", "values": {"lines_allowed_by_symmetry": 6, "strongest_line_cm-1": null, "strongest_line_percent_of_area": null, "strongest_line_efficiency_1e-9_per_cm_per_sr": null, "total_efficiency_1e-9_per_cm_per_sr": null, "lines": [{"frequency_cm-1": 65, "symmetry": "Eg", "kinetic_energy_and_motion": "Sn 66%, Ni 34%"}, {"frequency_cm-1": 112, "symmetry": "A1g", "kinetic_energy_and_motion": "Sn 99%"}, {"frequency_cm-1": 128, "symmetry": "Eg", "kinetic_energy_and_motion": "Sn 91%"}, {"frequency_cm-1": 149, "symmetry": "A1g", "kinetic_energy_and_motion": "Sn 99%"}, {"frequency_cm-1": 194, "symmetry": "Eg", "kinetic_energy_and_motion": "Ni 56%, Sn 44%"}, {"frequency_cm-1": 195, "symmetry": "A1g", "kinetic_energy_and_motion": "Ni 98%"}], "optical_modes_by_where_symmetry_allows_them": {"Raman": "3A1g + 3Eg", "infrared": "3A2u + 3Eu"}}, "structure": {"cell": {"a": 4.236, "c": 26.616}, "sites": [["Ni", "6c", 0, 0, 0.0997], ["Au", "3a", 0, 0, 0], ["Sn", "6c", 0, 0, 0.2004], ["Sn", "6c", 0, 0, 0.3894]], "relaxed_in": "r²SCAN", "starting_structure": "a calculated one from the Materials Project"}, "ground_state": {"method": "r²SCAN", "program": "dft", "energy_above_hull_meV_per_atom": 0, "magnetic_order": "none"}, "notes_on_the_results": {"notes": ["In r²SCAN the crystal has no gap, so any laser would be in resonance.", "A separate calculation of its harmonic spectrum, by frozen waves, found no imaginary mode at its own wavevectors."]}, "run_times": {"this_property": ["r²SCAN DFPT Γ-point phonons with their ground state (7 atoms, 722 k-points): 21 min on 16 vCPUs (AMD EPYC)."]}}